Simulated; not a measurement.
{"material": "amorphous Al₆₄Si₃₆ oxide", "family": "amorphous high-κ oxides", "design": {"base": "Al", "second": "Si", "second_percent": 36, "third": null, "third_percent": 0, "fourth": null, "fourth_percent": 0, "nitrogen": 0}, "nominal_atomic_percent": {"Al": 23.88, "O": 62.69, "Si": 13.43}, "method": "One cell of this glass, which learned potentials quenched from the melt and DFT then relaxed. One cell's values scatter about the glass's. Springs kept the hot anions from pairing. So fast a quench leaves more disorder than a real glass has, and the composition may really crystallise or unmix. VASP then calculated the cells in r²SCAN+rVV10 at one k-point, without spin. A learned potential proposes how the ions follow a strain or a field, and directions in which it slides are pinned. That can leave one cell's modulus a fifth too high. The moduli are Voigt's averages, an upper bound. Neighbours are counted within 1.32 times the cation's usual distance to its three nearest anions, and their means are over the cations. The mean bond length averages each kind of bond's median. The formation energy is from the elements' crystals and molecules, with no correction. The electrons' responses are plain r²SCAN's. The spectrum is of independent electrons on a finer mesh, with the empty bands raised by HSE06's shift. Tauc's line is fitted where α is 30,000 to 200,000 per cm, and no gap is given where it ends well below the cells' lowest transitions. The index is at 633 nm, from ε∞ in a finite field, with that spectrum's dispersion.", "check_against_measurements": {"summary": "Against measurements on dense films and bulk glasses of oxides and oxynitrides, this method's mean error, and its root-mean-square error in a change, were: density 1% low and 5% (45 cases); Young's modulus 18% low and 21% (29 cases); index 1% high and 3% (34 cases); dielectric constant κ 3% low and 37% (76 cases); Tauc gap 13% low and 23% (31 cases, and 1 with no value). Over amorphous materials of all sorts, they were 1% high and 2% for 50 bond lengths, and 1% high and 13% for 53 coordination numbers. No formation energy or thermal conductivity was compared.", "properties": {"density": {"bar": "met", "least_change_taken_as_resolved": "12%"}, "Young's modulus": {"bar": "missed, with an error in a change of 21% (23% among films), against a bar of 11% and 64% for predicting no change", "least_change_taken_as_resolved": "26%"}, "refractive index": {"bar": "missed, with an error in a change of 4.1% among films, against a bar of 3.5% and 19% for predicting no change", "least_change_taken_as_resolved": "7%"}, "dielectric constant κ": {"bar": "missed, with an error in a change of 37% (45% among films), against a bar of 15% and 90% for predicting no change", "least_change_taken_as_resolved": "57%"}, "Tauc gap": {"bar": "missed, with an error in a change of 23%, against a bar of 9% and 39% for predicting no change", "least_change_taken_as_resolved": "26%"}, "mean bond length": {"bar": "missed, with an error in a change of 2.7% among films, against a bar of 2% and 22% for predicting no change", "least_change_taken_as_resolved": "4%"}, "mean coordination number": {"bar": "missed, with an error in a change of 13% (15% among films), against a bar of 10% and 69% for predicting no change", "least_change_taken_as_resolved": "17%"}}}, "atoms_in_the_cell": {"Al": 24, "O": 64, "Si": 14}, "density_g_per_cm3": 2.856, "youngs_modulus_gpa": 129.154, "mean_coordination": 4.368, "mean_bond_length_angstrom": 1.735, "formation_energy_ev_per_atom": -3.105, "static_dielectric_constant": 6.43, "refractive_index": 1.607, "tauc_gap_ev": 6.15, "bulk_modulus_gpa": 73.605, "shear_modulus_gpa": 53.478, "electronic_dielectric_constant": 2.55, "hse06_gap_between_levels_at_gamma_ev": 5.796, "failures": [], "structure_from_the_learned_potential": {"cubic_cell_side_angstrom": 10.646, "positions_angstrom": {"Al": [[3.387, 1.434, 0.25], [0.063, 7.686, 5.106], [9.725, 3.906, 1.401], [3.509, 3.689, 5.302], [9.562, 9.475, 2.899], [7.095, 2.11, 1.474], [4.665, 5.291, 8.077], [9.384, 4.692, 5.097], [1.653, 1.091, 5.523], [6.678, 3.5, 4.237], [4.076, 4.657, 0.082], [0.607, 0.648, 0.551], [8.332, 6.276, 3.202], [4.543, 3.688, 2.573], [9.743, 6.946, 1.104], [7.851, 3.981, 7.828], [7.756, 6.514, 9.612], [1.665, 9.504, 9.531], [6.268, 10.508, 0.08], [3.036, 2.648, 7.828], [1.464, 10.128, 3.355], [2.797, 7.178, 8.826], [2.73, 9.036, 6.418], [5.788, 7.753, 4.3]], "O": [[6.65, 1.411, 4.523], [9.021, 7.873, 2.392], [5.657, 0.878, 6.821], [4.757, 5.339, 1.615], [2.374, 4.548, 0.245], [4.723, 8.035, 1.524], [2.849, 2.177, 6.1], [0.054, 9.61, 10.299], [4.177, 2.916, 0.946], [0.077, 10.495, 2.045], [7.102, 7.06, 5.297], [6.257, 3.187, 2.525], [8.102, 4.909, 9.261], [8.636, 5.255, 6.632], [1.805, 7.585, 5.661], [5.297, 4.102, 9.527], [5.926, 9.993, 9.041], [9.084, 7.602, 10.212], [8.985, 9.636, 8.437], [1.33, 6.243, 9.054], [10.348, 1.671, 10.128], [9.553, 8.328, 6.238], [2.967, 3.193, 3.387], [2.823, 8.449, 10.391], [1.266, 1.325, 3.82], [9.578, 2.988, 7.986], [8.004, 4.669, 3.993], [9.916, 6.245, 4.41], [4.369, 9.276, 6.932], [2.263, 10.152, 5.162], [0.391, 1.039, 6.696], [7.975, 9.905, 0.23], [2.094, 0.422, 10.089], [3.987, 3.957, 7.168], [10.039, 3.136, 5.446], [0.397, 3.601, 2.523], [7.025, 9.428, 6.669], [10.564, 4.239, 10.322], [4.133, 1.882, 9.094], [7.771, 7.373, 7.911], [8.354, 10.253, 3.788], [6.246, 5.442, 7.348], [7.121, 3.258, 5.986], [4.993, 4.028, 4.397], [4.223, 7.151, 4.736], [8.449, 1.131, 6.497], [6.851, 2.551, 8.219], [6.54, 6.821, 2.872], [2.008, 8.743, 8.025], [0.26, 8.952, 3.936], [3.567, 6.593, 7.213], [4.056, 6.122, 9.546], [6.56, 6.774, 0.169], [2.647, 9.532, 2.237], [2.474, 5.092, 5.22], [1.891, 1.725, 1.388], [1.518, 2.984, 8.582], [8.936, 5.485, 1.656], [6.589, 0.484, 2.036], [5.838, 9.454, 3.987], [8.695, 2.579, 1.407], [0.708, 6.469, 0.929], [4.432, 10.498, 0.587], [6.335, 1.694, 10.539]], "Si": [[5.664, 6.719, 1.475], [5.674, 2.54, 9.301], [6.933, 1.651, 6.206], [9.128, 9.273, 9.989], [9.798, 2.03, 6.593], [1.591, 2.576, 2.757], [0.066, 2.929, 9.25], [3.06, 6.496, 5.631], [5.685, 10.01, 7.454], [3.617, 9.109, 1.054], [8.406, 8.814, 7.201], [6.826, 0.003, 3.59], [7.386, 6.314, 6.664], [1.162, 5.444, 10.426]]}}, "structure_relaxed_by_dft": {"cubic_cell_side_angstrom": 10.628, "positions_angstrom": {"Al": [[3.379, 1.431, 0.25], [0.069, 7.674, 5.099], [9.705, 3.904, 1.401], [3.514, 3.672, 5.296], [9.538, 9.478, 2.905], [7.084, 2.109, 1.467], [4.665, 5.284, 8.063], [9.389, 4.681, 5.081], [1.647, 1.083, 5.512], [6.679, 3.484, 4.235], [4.071, 4.641, 0.079], [0.602, 0.649, 0.548], [8.317, 6.273, 3.205], [4.545, 3.687, 2.571], [9.734, 6.949, 1.113], [7.833, 3.975, 7.791], [7.753, 6.49, 9.593], [1.655, 9.484, 9.513], [6.256, 10.487, 0.088], [3.025, 2.648, 7.817], [1.455, 10.116, 3.349], [2.794, 7.163, 8.803], [2.724, 9.013, 6.402], [5.781, 7.747, 4.29]], "O": [[6.631, 1.433, 4.537], [9.004, 7.873, 2.396], [5.619, 0.874, 6.811], [4.75, 5.331, 1.611], [2.369, 4.536, 0.247], [4.715, 8.021, 1.523], [2.839, 2.171, 6.092], [0.055, 9.588, 10.293], [4.175, 2.909, 0.941], [0.068, 10.49, 2.044], [7.098, 7.06, 5.28], [6.258, 3.193, 2.517], [8.087, 4.882, 9.241], [8.634, 5.249, 6.611], [1.802, 7.564, 5.648], [5.292, 4.088, 9.502], [5.911, 9.97, 9.035], [9.066, 7.589, 10.2], [8.962, 9.636, 8.432], [1.328, 6.222, 9.021], [10.321, 1.658, 10.097], [9.549, 8.314, 6.237], [2.969, 3.19, 3.376], [2.819, 8.43, 10.368], [1.263, 1.327, 3.811], [9.556, 2.983, 7.963], [8.001, 4.657, 3.984], [9.905, 6.24, 4.397], [4.362, 9.237, 6.921], [2.266, 10.131, 5.146], [0.39, 1.016, 6.69], [7.956, 9.891, 0.248], [2.091, 0.419, 10.067], [3.993, 3.944, 7.156], [10.035, 3.119, 5.429], [0.395, 3.612, 2.522], [7.012, 9.415, 6.659], [10.539, 4.234, 10.31], [4.118, 1.872, 9.075], [7.763, 7.363, 7.904], [8.334, 10.256, 3.801], [6.243, 5.433, 7.331], [7.127, 3.275, 5.991], [4.994, 4.017, 4.397], [4.221, 7.124, 4.716], [8.428, 1.122, 6.491], [6.834, 2.523, 8.178], [6.536, 6.817, 2.866], [2.008, 8.726, 8.008], [0.251, 8.951, 3.941], [3.565, 6.573, 7.194], [4.047, 6.106, 9.531], [6.55, 6.758, 0.159], [2.632, 9.519, 2.23], [2.462, 5.062, 5.217], [1.887, 1.727, 1.38], [1.508, 2.99, 8.563], [8.925, 5.485, 1.653], [6.565, 0.495, 2.044], [5.816, 9.45, 3.992], [8.689, 2.566, 1.398], [0.717, 6.476, 0.923], [4.424, 10.483, 0.589], [6.334, 1.686, 10.514]], "Si": [[5.658, 6.707, 1.47], [5.663, 2.523, 9.277], [6.91, 1.669, 6.242], [9.109, 9.259, 9.981], [9.781, 2.014, 6.578], [1.587, 2.579, 2.751], [0.052, 2.927, 9.23], [3.055, 6.47, 5.612], [5.67, 9.987, 7.445], [3.607, 9.093, 1.051], [8.398, 8.806, 7.194], [6.803, 0.023, 3.603], [7.385, 6.309, 6.647], [1.159, 5.436, 10.405]]}}, "run_times": ["melt and quench on the learned potential PET-MAD-S 1.6 (with VASP's single points, to correct its pressure), 6 runs (99 to 102 atoms): 2,758 to 7,194 s each on 4 vCPUs (AMD EPYC, Intel Xeon).", "r²SCAN+rVV10 relaxation in VASP, 6 runs (99 to 102 atoms): 201 to 359 s each on 16 vCPUs (AMD EPYC, Intel Xeon).", "r²SCAN response to a field in VASP, 4 runs (99 to 102 atoms): 758 to 1,826 s each on 16 vCPUs (AMD EPYC).", "r²SCAN+rVV10 force constants in VASP, 4 runs (99 to 102 atoms): 426 to 543 s each on 16 vCPUs (AMD EPYC).", "r²SCAN+rVV10 elastic constants in VASP, 6 runs (99 to 102 atoms): 780 to 1,011 s each on 16 vCPUs (AMD EPYC).", "HSE06 levels in VASP, 4 runs (99 to 102 atoms): 121 to 138 s each on 16 vCPUs (AMD EPYC).", "r²SCAN optical spectrum in VASP, 4 runs (99 to 102 atoms): 314 to 677 s each on 16 vCPUs (AMD EPYC, Intel Xeon)."]}